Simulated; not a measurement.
{"formula": "FePt4Zn3", "space_group": "Pmma", "property": "plasma frequency and Fermi velocity", "method": {"name": "r²SCAN", "program": "The DFT code and BoltzTraP2 26.3.1", "known_error": "In our tests on 28 metals, its plasma frequencies missed the measured ones by 13% in the median and were mostly too high, most of all in the magnets Fe and FeSn, at 1.7 and 2.6 times the measured."}, "notes": ["BoltzTraP2 interpolated the bands from 2760 irreducible k-points. The sums over the Fermi surface are at 300 K, without spin–orbit coupling. The plasma frequency is Drude's, unscreened. All electrons are taken to have one mean free path λ, which isn't calculated. Correlations that make electrons heavier are left out.", "These are the figures of the magnetic order that is given, and can change much with that order.", "The remaining notes are on the crystal's structure and ground state.", "r²SCAN puts the magnetic metals Cr, Fe and Co too low in energy beside many of their compounds, so one that has been made can seem unstable, most of all where that element is among its competing phases.", "r²SCAN can give a metal moments that are too large, or that the real one lacks, and can choose the wrong order."], "structure": {"cell": {"a": 8.896, "b": 5.64, "c": 4.516}, "sites": [["Fe", "2a", 0, 0, 0], ["Pt", "4h", 0, 0.2492, 0.5], ["Pt", "4k", 0.25, 0.2493, 0.0879], ["Zn", "2b", 0, 0.5, 0], ["Zn", "2e", 0.25, 0, 0.5895], ["Zn", "2f", 0.25, 0.5, 0.5872]], "relaxed_in": "r²SCAN", "starting_structure": "a calculated one from the Alexandria database"}, "values": {"plasma_frequency_eV": 5.27, "rms_fermi_velocity_1e5_m_per_s": 6.82, "resistivity_times_mean_free_path_1e-16_ohm_m2": 13.8, "lowest_plasma_frequency_eV": 4.51, "highest_plasma_frequency_eV": 5.79, "resistivity_times_mean_free_path_along_best_axis_1e-16_ohm_m2": 11.3, "resistivity_times_mean_free_path_along_worst_axis_1e-16_ohm_m2": 20.6, "spin_polarisation_of_current_percent": 51}, "ground_state": {"method": "r²SCAN", "program": "dft", "energy_above_hull_meV_per_atom": 31, "magnetic_order": "ferromagnetic"}, "notes_on_the_results": {"notes": ["The plasma frequency is 5.79 eV along c, 5.41 along a and 4.51 along b, with a root mean square of 5.27.", "The resistivity times λ is 11.3 × 10⁻¹⁶ Ω m² along c, 12.6 along a and 20.6 along b, with a harmonic mean of 13.8.", "The mean plasma frequency is 4.57 eV for the majority spin and 2.62 eV for the minority spin, which add in squares. In these sums the two spins have 0.13 and 0.20 states per eV and atom, with root-mean-square velocities of 9.47 and 4.35 × 10⁵ m/s. With one relaxation time, the current's spin polarisation is 51%, in favour of the majority spin."]}, "run_times": {"this_property": ["r²SCAN single point with band energies, 19 runs (16 atoms, 384 k-points, spin-polarised): from 35 s (bands at 69 k-points) to 2.5 min (bands at 345 k-points) on 16 vCPUs, summing to 23 min.", "BoltzTraP2, band interpolation and Boltzmann transport, 5 runs (16 atoms): from 19 s (15 bands, 69 irreducible k-points) to 91 s (16 bands, 2,760 irreducible k-points) on 4 vCPUs (AMD EPYC), summing to 3.3 min.", "Together these used 6.5 vCPU-hours."]}}